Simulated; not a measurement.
{"formula": "YbC2", "space_group": "I4/mmm", "property": "magnetic moments under pressure", "method": {"name": "r²SCAN, from cells of slightly less and more volume with the shape and atoms relaxed, at 0 K", "program": "dft", "known_error": "In our tests of r²SCAN on three strongly magnetic metals, the net moment's fall with pressure was within 12% of the measured one in two of them, but three times too small in YFe₂, and in 29 crystals whose d ln m/d ln V was 1 or more, another meta-GGA found no magnetic order in half, and typically differed by a factor of two in the rest."}, "notes": ["The values leave out spin–orbit coupling.", "The remaining notes are on the crystal's structure and ground state.", "r²SCAN binds trivalent Yb too weakly, by about 0.6 eV for each Yb atom beyond its usual error, and divalent YbCl₂ by 0.4, in our tests against measurement. It also puts Yb's filled 4f levels too high, which narrows the gap of a compound of divalent Yb or closes it."], "caution": "Some of these results are doubtful; see the notes after them.", "structure": {"cell": {"a": 3.682, "c": 6.177}, "sites": [["Yb", "2a", 0, 0, 0], ["C", "4e", 0, 0, 0.397]], "relaxed_in": "r²SCAN", "starting_structure": "a calculated one from the Materials Project"}, "values": {"log_moment_slope_with_log_volume": null, "hydrostatic_bulk_modulus_GPa": 76.6}, "ground_state": {"method": "r²SCAN", "program": "dft", "energy_above_hull_meV_per_atom": 3, "magnetic_order": "ferromagnetic", "kind_of_order_is_decided_in_this_method": false}, "notes_on_the_results": {"notes": ["With 2% less and more volume (steps of 0.02 in ln V), and the shape and atoms relaxed, in the same magnetic order, the pressure changes by +1.60 and −1.46 GPa, which is a bulk modulus of 76.6 GPa. Each 1% of volume changes a by 0.39% and c by 0.22%.", "Its elastic constants didn't settle whether the structure is mechanically stable, and these results are for it with its symmetry kept.", "The remaining notes are on the crystal's structure and ground state.", "The magnetic order is undecided, since the lowest states are too close to rank with confidence. DFT often gives a metal weak moments that the real one lacks, so this one's may not be real.", "Spin–orbit coupling takes the ground state's largest spin moment from 0.28 to 0.17 μB."]}, "run_times": {"this_property": ["r²SCAN relaxation in a fixed cell, 5 runs (3 atoms, 5,488 k-points, spin-polarised): from 21 s (1 step) to 67 s (3 steps) on 16 vCPUs (AMD EPYC), summing to 3.0 min."]}}